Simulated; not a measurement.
{"property": "core-level binding energies and their shifts (XPS)", "surface": "AlN(10-10), with one NH₂ on each top Al and one H on each top N", "species": "AlCl3 (aluminium trichloride), adsorbed whole. Its Al is bonded to 2 N of the surface. It accepts 6 hydrogen bonds.", "structure_from": "r²SCAN+rVV10 in our DFT code relaxed it, after a search with a learned potential. It's the lowest structure found in which the adsorbate stays whole, and its reactions, which may lead lower, weren't searched for. In that functional it lies at -2.47 eV from the clean slab and the free adsorbate.", "series": ["Core levels after adsorption of the methylaluminium chlorides on AlN(10-10), with one NH₂ on each top Al and one H on each top N, changing the number of Cl", "Core levels after adsorption of compounds of Al on AlN(10-10), with one NH₂ on each top Al and one H on each top N, changing the ligands", "Core levels after adsorption of AlCl3 on AlN(10-10), changing how the surface is ended"], "slab": "The slab was cut from the bulk crystal, with 4 bilayers and the same ending on its back. That and the lowest 2 bilayers are held. The best arrangements from annealing with the learned potential PET-MAD-S were at most 0.01 eV lower in DFT. Here its cell has 49 Al, 60 N, 36 H and 3 Cl in all, on 0.93 nm², which makes 1.08 of the added species per nm².", "definition": "A binding energy is the energy that takes one electron out of that atom's core shell, with the other electrons relaxed and the nuclei held, as in the main line of an X-ray photoelectron spectrum (XPS). It counts from the clean face's vacuum level, with the substrate's own lines held where they are on the clean face, as spectra are aligned in practice. A measured spectrum counts from the sample's Fermi level, and so lies several eV lower, so it's the distances between the lines here, the substrate's included, that compare with one. A shift is this line less the other, so that a positive one is a higher binding energy. Its initial-state part is the change in the depth of the shell's Kohn–Sham level without a hole, and its final-state part is the rest, which is negative where the hole is better screened. Satellites, multiplets and vibrations are left out.", "method": "Plane-wave PAW DFT in VASP 6.6.1, in r²SCAN, HSE06 and PBEsol, all on that one structure, with a cutoff of 450 eV, real-space projectors, Gaussian smearing of 0.05 eV, the Γ point, and the Coulomb kernel cut off across the vacuum. The PAW files are Al_GW, N_GW, H and Cl_GW. Each energy is the difference of two self-consistent total energies, with and without the hole (ΔSCF). The hole is spherical and has no spin, and the rest of the core is frozen. The runs have no spin. The electron leaves the slab. Our own classical correction turns the thin slab, with a hole in every cell, into a thick solid with one hole. It treats the hole as a charge in a layered dielectric (after Komsa and Pasquarello, Phys. Rev. Lett. 110, 095505, 2013), whose permittivity is the slab's own answer to a field in r²SCAN. With a hole the bands' fillings are held, with few or no empty bands, so VASP's warnings of too few bands and of their order are expected. The energy is minimised until a step gains under 3 meV, or for at most 16 steps (twice, if those still gain over 30), in PBEsol from the ground state's orbitals, and then in each other functional from the last one's. That aims at the state which grows out of the ground state, though where the hole pulls an empty level down, electrons can drift into it. Charges are Bader's, from critic2, and count the hole's own. They're only a rough guide to a shift, since a hole makes its atom's basin swell, and the border between two atoms of one element moves easily. So a species' gain of Bader electrons overstates what the hole draws from the slab, most of all where its atom is bonded to the surface. A bond here is a distance within about 0.4 Å of the sum of two covalent radii.", "scale": "The calculation gives only differences, so each functional is made to match one measured line of each element, which no shift depends on: Al 2p3/2 at 72.7 eV from the Fermi level in aluminium (as given by Preobrajenski et al., 2021), with HSE06 made to match r²SCAN on AlCl3 gas instead; Cl 2p3/2 at 207.39 eV in HCl gas (as given by Beach, 1985); N 1s at 405.52 eV in NH3 gas (as given by Jana and Herbert, 2023). ", "known_errors": "Our lab check was on OH, water and small molecules on oxides, half of them on TiO₂. r²SCAN missed 14 measured shifts between two lines of one element in one sample by 0.30 eV on average, or 11% of their mean size (HSE06 by 0.31 eV and PBEsol by 0.29 eV), and by 1.1 at most, and had the right sign in 14 of the 14 of 0.2 eV or more. It missed 4 distances between lines of unlike elements by 0.34 eV on average, or 0.16% (HSE06 by 0.26 eV and PBEsol by 0.53 eV), and by 0.5 at most. That met our own marks. It had no case like this one, with such a species on this sort of substrate, so these values' errors may be larger. The scale of Al is set in a metallic crystal, and carries over to other materials less well. On such scales r²SCAN's binding energies of gases were off from measurements by -0.1 to +0.1 eV for Sn, -1.2 to -0.3 eV for Ti, -1.1 to -0.3 eV for Cr, +0.3 to +0.4 eV for Fe and +0.2 to +0.9 eV for Co (at most 0.3%), and no other element was tested. A distance between such a line and another element's has that error too, and shifts between like compounds should be surer. On the molecules by which we chose the PAW files, r²SCAN's shifts differed on average from those of all-electron PySCF, whose whole core relaxes, by 0.15 eV for Al (6%; 6 molecules; 0.09 eV in the final-state part alone), 0.09 eV for Cl (3%; 7 molecules; 0.03 eV in the final-state part alone) and 0.04 eV for N (1%; 8 molecules; 0.02 eV in the final-state part alone). In tests on a few insulators and semiconductors, a line moved by 0.03 eV on average and 0.16 at most with the holes twice as far apart, at the same coverage (21 holes, in PBEsol); by 0.03 eV on average and 0.10 at most with a thicker slab (9 holes, in PBEsol); by 0.01 eV on average and 0.08 at most with a finer k-mesh (15 holes, in PBEsol); by 0.03 eV on average and 0.13 at most with a cutoff of 600 eV and exact projectors (9 holes, in r²SCAN). Between our thin slabs of one compound, the distance of the substrate's own lines from each other varies by up to about 0.4 eV (0.7 in SrTiO₃). No shift of a surface species from a free molecule was checked against measurements, and such a one also has the error of the face's vacuum level. The lines are for this coverage, and include the field of the species in the other cells. In three PBEsol tests outside metals, a quarter of the coverage moved a line by 0.14 to 0.37 eV, or 14 to 27% of the species' change to the vacuum level. A line also depends on its structure: bonds 0.02 Å shorter moved one molecule's Hf 4f by 0.22 eV.", "substrate": {"about": "Its own lines are of a hole on one atom near the clean slab's middle, which is only 6 Å under its outermost atoms, moved by their initial-state shifts to the mean of that element's atoms there.", "binding_energy_eV": {"Al 2p3/2": {"r²SCAN": 77.44, "HSE06": 77.36, "PBEsol": 77.21}, "N 1s": {"r²SCAN": 400.87, "HSE06": 400.94, "PBEsol": 400.94}}, "electronic_permittivity_in_the_slab's_middle_in_r²SCAN": 4.1, "change_of_the_vacuum_level_from_the_clean_face's_in_r²SCAN_eV": 2.17}, "lines": [{"line": "Al 2p3/2", "atom": "Al1", "which_is": "Al in AlCl3, bonded to 3 Cl, and to 2 N of the surface", "atoms_like_it_with_itself": 1, "bond_lengths_ang": {"Cl": [2.13, 2.3, 2.32], "surface N": [1.96, 1.96]}, "height_over_the_clean_face's_outermost_heavy_atom_ang": 1.2, "binding_energy_eV": {"r²SCAN": 78.44, "HSE06": 78.38, "PBEsol": 78.17}, "shifts": [{"from": "the substrate's own line", "eV": {"r²SCAN": 1.0, "HSE06": 1.02, "PBEsol": 0.96}, "initial-state_part_in_r²SCAN_eV": 0.61, "final-state_part_in_r²SCAN_eV": 0.39}, {"from": "free AlCl3's Al bonded to 3 Cl", "eV": {"r²SCAN": -4.2, "HSE06": -4.26, "PBEsol": -4.24}, "initial-state_part_in_r²SCAN_eV": -2.85, "final-state_part_in_r²SCAN_eV": -1.35}], "in_r²SCAN": {"bader_charge_without_and_with_the_hole_e": [2.42, 2.61], "species'_gain_of_bader_electrons_with_the_hole": 0.34, "correction_for_the_hole's_images_already_included_eV": 4.17}}, {"line": "Cl 2p3/2", "atom": "Cl2", "which_is": "Cl in AlCl3, bonded to Al", "atoms_like_it_with_itself": 1, "bond_lengths_ang": {"Al": [2.13]}, "height_over_the_clean_face's_outermost_heavy_atom_ang": 3.3, "binding_energy_eV": {"r²SCAN": 202.19, "HSE06": 202.16, "PBEsol": 202.23}, "shifts": [{"from": "free AlCl3's Cl bonded to Al", "eV": {"r²SCAN": -4.24, "HSE06": -4.27, "PBEsol": -4.22}, "initial-state_part_in_r²SCAN_eV": -3.15, "final-state_part_in_r²SCAN_eV": -1.09}], "in_r²SCAN": {"bader_charge_without_and_with_the_hole_e": [-0.81, 0.03], "species'_gain_of_bader_electrons_with_the_hole": 0.14, "correction_for_the_hole's_images_already_included_eV": 4.5}}, {"line": "Cl 2p3/2", "atom": "Cl3", "which_is": "Cl in AlCl3, bonded to Al", "atoms_like_it_with_itself": 2, "bond_lengths_ang": {"Al": [2.32]}, "hydrogen_bonds": ["accepted from N, 2.44 Å from the H", "accepted from N, 2.48 Å from the H", "accepted from N, 2.36 Å from the H"], "height_over_the_clean_face's_outermost_heavy_atom_ang": 1.2, "binding_energy_eV": {"r²SCAN": 202.16, "HSE06": 202.12, "PBEsol": 202.22}, "shifts": [{"from": "free AlCl3's Cl bonded to Al", "eV": {"r²SCAN": -4.27, "HSE06": -4.31, "PBEsol": -4.22}, "initial-state_part_in_r²SCAN_eV": -2.8, "final-state_part_in_r²SCAN_eV": -1.47}], "in_r²SCAN": {"bader_charge_without_and_with_the_hole_e": [-0.81, -0.02], "species'_gain_of_bader_electrons_with_the_hole": 0.16, "range_of_the_like_atoms'_initial-state_shifts_from_this_one_eV": [0.0, 0.17], "correction_for_the_hole's_images_already_included_eV": 4.14}}, {"line": "N 1s", "atom": "N4", "which_is": "surface N bonded to 2 H and Al, and to Al of the species", "atoms_like_it_with_itself": 2, "bond_lengths_ang": {"H": [1.02, 1.02], "Al": [1.92], "species Al": [1.96]}, "height_over_the_clean_face's_outermost_heavy_atom_ang": 0.1, "binding_energy_eV": {"r²SCAN": 403.24, "HSE06": 403.27, "PBEsol": 403.15}, "shifts": [{"from": "the substrate's own line", "eV": {"r²SCAN": 2.37, "HSE06": 2.33, "PBEsol": 2.21}, "initial-state_part_in_r²SCAN_eV": 1.29, "final-state_part_in_r²SCAN_eV": 1.08}], "in_r²SCAN": {"bader_charge_without_and_with_the_hole_e": [-1.66, -1.46], "correction_for_the_hole's_images_already_included_eV": 3.97}}], "agreement_of_the_functionals": {"shifts_whose_sign_they_agree_on": 5, "shifts_whose_sign_they_disagree_on": 0, "their_mean_span": "0.08 eV, or 3% of the shifts' mean size"}, "clean_face's_top_atoms'_binding_energies_in_r²SCAN_eV": ["N bonded to 2 H and Al, 0.0 Å deep: 401.86", "Al bonded to 4 N, 1.7 Å deep: 77.46", "N bonded to H and 3 Al, 1.8 Å deep: 401.85", "N bonded to 4 Al, 2.7 Å deep: 400.91", "Al bonded to 4 N, 2.7 Å deep: 77.59"], "structure": {"about": "In Å, with z along the outward normal. The atoms with lines are numbered, and the rest of the species and the slab's nearest atoms follow.", "cell_ang": [[10.556, 0.0, 0.0], [-4.685, 8.773, 0.0], [0.0, 0.0, 27.0]], "atoms": ["Al1 0.00 0.00 0.00", "Cl2 0.03 -0.08 2.13", "Cl3 -0.98 2.10 -0.04", "N4 1.40 0.79 -1.12", "Cl 0.97 -2.07 -0.24", "H 2.30 0.35 -0.94", "H 1.49 1.73 -0.72", "Al 1.14 1.08 -2.99", "N -1.50 -0.66 -1.08", "H -0.19 -2.85 -2.09", "H -0.64 4.33 -0.74", "H 2.37 -1.47 -2.09", "H -2.32 -0.18 -0.69", "H -1.55 5.65 -0.55", "H 0.01 2.96 -2.10", "H -1.62 -1.64 -0.85", "H -2.82 3.57 -0.84", "H 3.65 2.11 -0.44", "H -2.70 1.65 -2.13", "N 0.23 2.73 -3.07", "H -4.39 3.78 -0.56", "N 4.22 1.92 -1.25", "N 2.76 1.29 -3.88", "N 0.03 -0.18 -3.85", "N -0.17 -3.12 -3.08", "N -3.74 3.42 -1.25", "N 2.58 -1.65 -3.08", "N -0.92 5.19 -1.19", "Al -1.63 -0.38 -2.97"]}, "run_times": ["the ground state of a slab in VASP, in PBEsol and then r²SCAN and then HSE06, with its answer to a field (148 atoms): 937 s on 16 vCPUs (AMD EPYC).", "a core hole of a slab in VASP, in PBEsol and then r²SCAN and then HSE06, 4 runs (148 atoms): 453 to 725 s each on 16 vCPUs (AMD EPYC, Intel Xeon)."]}